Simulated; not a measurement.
{"formula": "Ba6Ag2AuO", "space_group": "P2_1/c", "property": "orbital make-up of the electronic states", "method": {"name": "r²SCAN, with Löwdin's projections of the states", "program": "our DFT code", "known_error": "In our tests on 61 crystals, our DFT code and VASP agreed within 0.05 eV on a centre and 1 point on a share nine times in ten, but another choice of orbitals often changes a share by 10 to 60% of itself, and typically moves a centre by 0.1 eV, or by 0.3 for an early metal's d and 0.7 for a metal's p."}, "notes": ["Our DFT code projects the states on free atoms' orbitals, made orthogonal by Löwdin's method, and our own script averages over energy, so counts and shares are approximate.", "A shell's centre is the mean energy of the middle 80% of its filled states, over all its element's atoms, and its marks are the means around their 10% and 90% points. Its count includes its share of the bonds, so a formally empty shell has one too.", "What a shell has below the lowest energy that is counted, as in the 2s bands of N, O and F, is left out, so its count can be short.", "Energies are from the Fermi level, and states are counted down to −12 eV, or −17 for Ba 5p. A shell may have gaps between its marks, so its centre is a mean and needn't be a level. Weight in a distant band can pull a mark far out, and the centre too.", "Densities of states are of both spins, and are converged to about 5%, except beside narrow peaks and in dips. Those at the Fermi level are averaged over about 0.1 eV, so beside a steep edge they take in its tail.", "The rest of the states lies in shells that aren't named, such as most elements' outer s, or in no orbital, as between the atoms. Most metals' empty p shells aren't projected on, so their neighbours' counts and shares take in part of that weight.", "The empty d shell of Ba is projected on for the shares, and not for the counts.", "The d shell of Ba is wide enough to take in part of the neighbours' states, so its weight at the Fermi level can be too high.", "These states are calculated without spin–orbit coupling, which would split Au 5d and Ba 5p."], "structure": {"cell": {"a": 7.804, "b": 8.502, "c": 13.665, "beta": 124}, "sites": [["Ba", "4e", 0.1417, 0.1683, 0.4418], ["Ba", "4e", 0.2828, 0.7011, 0.4424], ["Ba", "4e", 0.3875, 0.0289, 0.2712], ["Ag", "4e", 0.2062, 0.1003, 0.749], ["Au", "2a", 0, 0, 0], ["O", "2d", 0.5, 0, 0.5]], "relaxed_in": "r²SCAN", "starting_structure": "a calculated one from the Alexandria database"}, "values": {"filled_shells": {"Ba 5p": {"electrons_per_atom": 6.0, "centre_eV": -14.43, "lower_mark_eV": -14.7, "upper_mark_eV": -14.2}, "Ag 4d": {"electrons_per_atom": 9.9, "centre_eV": -4.81, "lower_mark_eV": -4.9, "upper_mark_eV": -4.7}, "Au 5d": {"electrons_per_atom": 9.8, "centre_eV": -4.93, "lower_mark_eV": -5.0, "upper_mark_eV": -4.8}, "O 2p": {"electrons_per_atom": 5.4, "centre_eV": -3.71, "lower_mark_eV": -4.0, "upper_mark_eV": -3.4}}, "states_at_the_fermi_level_per_eV_per_atom": 0.62, "mean_states_per_eV_per_atom_in_ranges_from_the_fermi_level": {"−1.5 to 0 eV": 0.47, "−0.3 to 0 eV": 0.65, "0 to 0.3 eV": 0.7, "0 to 1.5 eV": 1.12}, "shares_at_the_fermi_level_percent": {"Ba 5d": 71, "O 2p": 1, "Ag 4d": 1, "the rest": 27}, "states_at_the_fermi_level_per_eV_per_atom_of_its_element": {"Ba 5d": 0.74, "Ag 4d": 0.024, "Au 5d": 0.027, "O 2p": 0.062}}, "ground_state": {"method": "r²SCAN", "program": "our DFT code", "energy_above_hull_meV_per_atom": 61, "magnetic_order": "none"}, "notes_on_the_results": {"notes": ["Within 1.5 eV of the Fermi level the density of states, per eV and atom and averaged over about 0.1 eV, is highest (1.43) at +0.90 eV. Unaveraged, it is under 0.002, as in a gap or a very light band, from about −2.32 to −1.27 eV."]}, "run_times": {"this_property": ["Our DFT code, r²SCAN single point with density of states, 2 runs (20 atoms, 80 k-points, 432-point k-mesh for the density of states): 4.0 to 5.4 min each on 16 vCPUs (Intel Xeon).", "Of these, the runs added for the analysis of the shells (methods run: r²SCAN) used 64 vCPU-minutes.", "Of these, the runs added for the analysis of the Fermi level (methods run: r²SCAN) used 86 vCPU-minutes.", "A calculation may also rest on runs that weren't added for it."]}}